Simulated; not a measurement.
{"formula": "DyCr6Ge6", "space_group": "Amm2", "property": "surface energy and work function", "of": {"face": "(0 1 1)", "terminations": ["2 Ge, with Dy at 0.09 Å beneath it as cut", "2 Ge, with 2 Cr at 0.78 Å beneath it as cut"]}, "method": {"name": "r²SCAN on a slab", "program": "our DFT code", "known_error": "In our r²SCAN tests on four faces of Fe and Ni, work functions were 0.25 to 1.0 eV too low, and Fe's mean surface energy matched measurement; other magnets' are untested."}, "notes": ["The slab was started in the crystal's magnetic order, and no other was tried at the face.", "The surface stress is rough: in our test on one face of a metal, it went from 0.8 to 1.9 N/m with the mesh and the thickness.", "The moments are sizes, for each element's outermost atoms, however deep those lie. Each is within a sphere whose radius is about 0.4 of its atom's shortest bond, so a change in that bond at the face changes the value by that alone.", "The slab's two sides differ, so its energy and stress are their means, and any pair of numbers is in the order of the terminations.", "The slab is bare and stoichiometric. A learned potential (PET-OMat) chose its cut and starting positions, from which r²SCAN relaxed it, with its middle held. A reconstruction may have been missed, and no other thickness was tried.", "The remaining notes are on the crystal's structure and ground state.", "Dy is calculated as trivalent, with its 4f electrons held in the core, so their moment and levels are left out. Its PAW file is pslibrary's, regenerated with an added f projector that was set by agreement with VASP.", "r²SCAN can give a metal moments that are too large, or that the real one lacks, and can choose the wrong order.", "r²SCAN's large moments on Cr made several metals' volumes over 5% too large in our tests."], "caution": "The crystal's structure or ground state is in some doubt; see the notes after the results.", "values": {"mean_surface_energy_J_per_m2": 1.28, "work_function_eV": [3.87, 4.63], "mean_tensile_surface_stress_averaged_over_directions_N_per_m": 0.2, "outer_atoms_move_out_from_slab_middle_A": [{"Ge": -0.05}, {"Ge": -0.04}], "moment_within_spheres_of_topmost_atoms_μB": [{"Cr": 3.35}, {"Cr": 3.0}], "their_moment_within_spheres_in_the_crystal_μB": [{"Cr": 2.75}, {"Cr": 2.75}]}, "structure": {"cell": {"a": 8.279, "b": 9.365, "c": 5.289}, "sites": [["Dy", "2a", 0, 0, 0], ["Cr", "4c", 0.2527, 0, 0.4793], ["Cr", "8f", 0.2507, 0.2437, 0.2618], ["Ge", "4c", 0.3471, 0, 0.9798], ["Ge", "4d", 0, 0.1621, 0.5073], ["Ge", "4e", 0.5, 0.1646, 0.5141]], "relaxed_in": "r²SCAN", "starting_structure": "a calculated one from the Materials Project", "slab": {"atoms": 78, "thickness_A": 13.8, "surface_cell": {"a": 8.28, "b": 10.76, "gamma": 90.0}}}, "ground_state": {"method": "r²SCAN", "program": "our DFT code", "energy_above_hull_meV_per_atom": 0, "magnetic_order_without_4f_moments": "antiferromagnetic"}, "notes_on_the_results": {"notes": ["The cut breaks 18.0 Cr–Ge (2.59 to 2.78 Å), 9.0 Cr–Cr (2.65 to 2.83 Å) and 6.7 Dy–Ge (3.02 to 3.16 Å) bonds per nm², for the two new faces together.", "The remaining notes are on the crystal's structure and ground state.", "The crystal's relaxation began in space group P6/mmm with 13 atoms in the primitive cell, and didn't keep that symmetry.", "A non-collinear magnetic order, of which none was calculated, is likely to be lower."]}, "run_times": {"this_property": ["The learned potential PET-OMat, first guess at the structure, which DFT may not use (26 atoms): 16 s on 4 vCPUs (AMD EPYC).", "The learned potential PET-OMat, screening and relaxations of candidate slabs, 3 runs (at most 96 atoms): from 37 s (1 face) to 99 s (7 faces) on 16 vCPUs, summing to 3.9 min.", "Our DFT code, r²SCAN relaxation in a fixed cell, 4 runs (spin-polarised, cell with vacuum): from 2.6 min (52 atoms, 28 k-points, 6 steps) to 6.6 min (78 atoms, 20 k-points, 7 steps) on 16 vCPUs (AMD EPYC), summing to 22 min.", "Our DFT code, r²SCAN single point, 7 runs (spin-polarised): from 82 s (26 atoms, 539 k-points) to 5.0 min (52 atoms, 66 k-points, cell with vacuum) on 16 vCPUs (AMD EPYC), summing to 23 min.", "Together these used 13 vCPU-hours.", "These runs were for 4 cuts of its faces together."]}}